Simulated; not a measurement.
{"formula": "Rb2KLiTe2", "space_group": "Ibam", "property": "effective masses", "method": {"name": "r²SCAN+rVV10 without spin–orbit coupling or phonons, as the bare bands' conductivity masses, averaged over each edge's carriers at 300 K", "program": "The DFT code and BoltzTraP2 26.3.1", "known_error": "We have no test on bands as narrow as its holes', whose masses depend strongly on the functional, and whose real carriers often hop as small polarons, while in our tests the electrons' masses of 12 semiconductors were 8% off HSE06's."}, "notes": ["A carrier's mass is the harmonic mean over directions.", "The distance to the next band is the least at one k-point, among the states within 0.1 eV of the edge.", "Spin–orbit coupling on its heavy atoms can change the masses markedly.", "Coordinates of k are in the reciprocal axes of the conventional cell.", "The remaining notes are on the crystal's structure and ground state.", "The gap in r²SCAN+rVV10 is typically 20 to 30% too narrow, by our tests.", "With spin–orbit coupling a gap in r²SCAN+rVV10 is usually too narrow, so it needn't be nearer the real one than the gap without."], "values": {"electron_mass_mₑ": 0.28, "electron_masses_by_direction_mₑ": {"along a": 0.25, "along b": 0.28, "along c": 0.31}, "electron_density_of_states_mass_mₑ": 0.27, "effective_density_of_conduction_states_at_300_K_per_cm3": 3.6e+18, "conduction_bottom_at": "Γ", "distance_to_the_next_conduction_band_eV": 0.91, "hole_mass_mₑ": 3.1, "hole_masses_by_direction_mₑ": {"along c": 1.1, "along a": 18, "along b": 38}, "hole_density_of_states_mass_mₑ": 6.4, "effective_density_of_valence_states_at_300_K_per_cm3": 4e+20, "valence_top_at": "zone-boundary point k = (0, 1, 0)", "distance_to_the_next_valence_band_eV": 0.0}, "structure": {"cell": {"a": 7.827, "b": 16.002, "c": 7.29}, "sites": [["Rb", "8j", 0.2307, 0.329, 0], ["K", "4a", 0, 0, 0.25], ["Li", "4b", 0.5, 0, 0.25], ["Te", "8j", 0.2083, 0.6037, 0]], "relaxed_in": "r²SCAN+rVV10", "starting_structure": "a calculated one from the Alexandria database"}, "ground_state": {"method": "r²SCAN+rVV10", "program": "dft", "energy_above_hull_meV_per_atom": 51, "magnetic_order": "none"}, "run_times": {"this_property": ["r²SCAN+rVV10 single point with band energies, 6 runs (12 atoms, 24 k-points): from 8 s (bands at 30 k-points) to 49 s (bands at 320 k-points) on 16 vCPUs (Intel Xeon), summing to 2.8 min.", "BoltzTraP2, band interpolation and Boltzmann transport (12 atoms, 9 bands, 494 irreducible k-points): 14 s on 4 vCPUs (AMD EPYC).", "Together these used 46 vCPU-minutes."]}}